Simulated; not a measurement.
{"film": "amorphous InGaZnO₄ (cooled at 270 K/ps)", "defect": "one added H", "series": "Added H atoms in amorphous InGaZnO₄ (cooled at 270 K/ps), from site to site", "method": "Plane-wave PAW DFT in our DFT code, at the one k-point (¼, ¼, ¼) and at the film's own fixed lattice. r²SCAN found the structures, with the middle of a smooth cutoff at 330 eV in the searches and then at 540 eV. HSE06, DD-PBE0 and HISS are single points at those structures, at 510 eV. DD-PBE0 has 1/ε∞ = 0.279 of exact exchange, by the film's calculated ε∞, and HISS is a double range-separated hybrid. An even number of electrons was relaxed without spin, and then tested for a lower magnetic state in r²SCAN, but in the hybrids only at saddles with a narrow gap. \"HSE06, relaxed\" is no single point, but has each structure converged again in HSE06. At each charge DFT relaxed starting structures about the site, and for a full shell that stayed there a learned potential proposed more. The lowest form at the site was taken, which needn't be the lowest in the cell. Where hops were searched, it then settled, step by step, into any lower minimum that it reaches with its electrons kept, either over less than 0.2 eV or, if that minimum is no hop away, by a way no higher than its lowest hop. Values are for the settled form unless they say otherwise. H was searched throughout one sphere, of radius 3.5 Å about an O, so its forms lie at different places. At +1 it's a hydroxyl. At −1 it was searched as H⁻ on metal, and separately as a hydroxyl beside two electrons that metals trap within 4.2 Å of the H, and a level takes the lower of those in each method unless it says otherwise. That second search mostly began by drawing two metals together as the O between them made way. It had no learned potential, hops or settling, so how fast its form arises is unknown, and charge 0 wasn't started from it. A hop moves an O or H by over 1.5 Å to another site, or changes what an H is bonded to. It keeps any trapped electrons at every minimum and saddle on its way, and in r²SCAN has a barrier back of at least 0.15 eV. Its barrier is r²SCAN's highest saddle over the start, with no zero-point energy or correction for images. Where it has several, those within 0.1 eV of that one were tested too, and some lower ones, as where its prefactor is large. Its rate adds the waiting time over any of them that lengthens the wait by a quarter or more in some method. An untested one may still be the slowest. A rate is along that one way, and counts no time in any minimum but the start. A hop's end may fall further. A single hop may be undone, so these aren't the activation energies of diffusion. Climbing-image nudged elastic bands (NEBs) ran towards the likeliest neighbouring minima. A saddle was sought at each hump, and any that converged was relaxed down both sides, until saddles, or NEBs with no hump, joined the two ends, or a few rounds had run. The lowest hops found are given, with each sort of end in turn. Rates are from harmonic transition-state theory with quantum modes and no thermal expansion, times Skodje and Truhlar's tunnelling factor for a parabolic barrier. A prefactor is one saddle's rate divided by exp(−barrier/kT), so it includes the zero-point energy, which the barrier leaves out. Every method's rate has r²SCAN's prefactor, in which any other mode within 15 cm⁻¹ of zero counts as 15. The modes are the whole cell's, at the lower cutoff. Structures and charges are r²SCAN's. In, Ga and Zn count as bonded to O within 2.65, 2.35 and 2.5 Å, and to H within 2.45, 2.2 and 2.25. A bond to O is broken or made if it passes that by 0.15 Å on both sides. Coordinates are in Å from the O, the vacant site, the H or the middle of two H.", "film's_making": "The film is modelled by 8 cubic, periodic and stoichiometric cells of 168 atoms, with no surface and no hydrogen of their own. A learned potential cooled each from a melt, at 270 K/ps from 1,900 to 700 K, at no pressure. r²SCAN relaxed the cells to zero pressure, though a cube keeps a shear stress of about 1 GPa, and aged them: it put a vacancy (neutral, and +2) or a proton at each O, or a hydride beside each metal atom, relaxed, undid that and relaxed again, and kept any form that was over 0.04 eV lower with no O–O or metal–metal bond. A wider search can still find lower ones. A sputtered or ALD film isn't made so, and its structure may differ.", "known_errors": "At 34 sites r²SCAN's search was repeated with twice the effort and another seed. Of their 50 lowest barriers, 37 stayed within 0.05 eV. The rest moved by a median of 24%, and three several-fold, mostly as the defect began in another form. At the full cutoff and with opposite finite differences, 12 hops' r²SCAN prefactors moved by 0.08 of a decade (root mean square; 20%), but the harmonic approximation itself wasn't tested. Converged again in cells eight times as large, in r²SCAN at the lower cutoff, 61 barriers moved by 0.10 eV (root mean square; 12% of their mean), and most where the defect rearranges the film widely. Nine more had saddles whose filled level lay over r²SCAN's conduction edge or within 0.3 eV of it, and at least four of those ionised. Even with their electrons kept at the defect, the nine fell by 25% on average (17% in HSE06 at those structures), and two by over 75%. At the same structures, 31 r²SCAN barriers differed in VASP by 0.05 eV (root mean square; 6%). Against the RPA at the same structures, 36 barriers of defects with H were on average 12% lower in r²SCAN, and 7 to 8% in HSE06 and DD-PBE0, while HISS's scattered by 12%. For 24 of bare vacancies, the root mean square difference was 5% in HSE06 and DD-PBE0, 10% in r²SCAN and 14% in HISS. ", "lab_check": "We found no measurement of single hops in a film, or of H⁻'s, so only H⁺'s long-range diffusion was tested. For H⁺ in crystalline In₂O₃, HSE06's diffusivity at 450 °C was 6 times the measured one, within our bar of 30 times, but its activation energy was 44% (0.21 eV) too high, which misses our bar of 25%. In amorphous InGaZnO₄, HSE06's diffusivity (a geometric mean of eight cells) was off from four measured ones by a factor of 12 (from the logarithms' root mean square), within the bar of 30, being about 12 times too low at 100 °C and 19 times too high at 400. Its activation energy was 54% (0.44 eV) over the slope through those four, which misses the bar of 25%, and the other methods' were 46 to 68% over. The search was widened after the first comparison, in which HSE06 had a factor of 14 and 61%. The four are from one study, by way of a later paper's figure, of films rich in H whose ratio we took to be 1:1:1, and don't lie on one line: deuterium's slope up to 200 °C is 0.89 eV, and H's from 300 °C is 1.29. In crystalline ZnO, where we set no bar as measured slopes disagree, HSE06's diffusivity at 300 °C was about 85 times two measured ones, which traps may lower. Models of films' anneals and transistors' drift that were built on like calculations have missed their tests against measurements.", "cell": {"atoms": "In24 Ga24 Zn24 O96", "side_Å": 12.96, "film's_density_g/cm³": 5.75}, "site": "cell 8, site 156, an O that was chosen at random, apart from its cell's others", "charges": [{"charge": "+1", "start": {"hydrogen_is": "a hydroxyl", "hydrogen": [{"nearest_O_Å": 0.968, "next_O_Å": 2.73, "between_those_O_Å": 2.84, "nearest_O's_metals": "Ga at 1.93 Å (4 O), Zn at 2.00 Å (4 O), Ga at 2.29 Å (5 O)", "Bader_charge_e": 0.6}]}, "search": "14 relaxations at neighbouring places, 28 NEBs and 38 saddles", "hops": [{"hop": "the proton moves to another O", "saddles_on_the_way": 2, "at_the_highest": "H turns on its O", "H_moves_Å": [3.76], "film's_change": {"furthest_move": "Zn by 0.97 Å", "move_over_0.5_Å": "1 Zn", "bonds_broken": "1 Zn–O", "bonds_made": "1 Ga–O and 1 Zn–O"}, "saddle": {"its_unstable_mode_moves_most": "H", "hydrogen": [{"nearest_O_Å": 0.971, "next_O_Å": 1.94, "between_those_O_Å": 2.82, "nearest_O's_metals": "Ga at 1.88 Å (4 O), Zn at 1.97 Å (4 O)", "Bader_charge_e": 0.57}], "atoms_within_3.5_Å_of_the_moving_H_xyz": "H 0.00 0.00 0.00; O -0.29 0.92 0.07; O 1.21 -1.30 -0.78; Ga 2.09 -0.23 0.47; Zn -2.03 0.55 -0.78; Ga 0.81 2.00 -1.01; O 1.31 -0.59 2.08; Ga -0.20 -2.11 -1.73; O -1.59 -0.96 -2.07; O 2.38 1.52 -0.13; O -3.17 -0.46 0.41; O 0.79 1.55 -2.79; O -1.88 1.74 -2.23; O -1.32 -3.15 -0.32", "imaginary_wavenumber_cm⁻¹": 191}, "end": {"hydrogen_is": "a hydroxyl", "hydrogen": [{"nearest_O_Å": 0.968, "next_O_Å": 2.08, "between_those_O_Å": 3.01, "nearest_O's_metals": "Ga at 1.89 Å (5 O), In at 2.18 Å (6 O)", "Bader_charge_e": 0.58}]}, "end_over_the_start_eV": {"r²SCAN": 0.13, "HSE06": 0.21, "DD-PBE0": 0.24, "HISS": 0.38, "HSE06, relaxed": 0.21}, "barrier_eV": {"r²SCAN": 0.65, "HSE06": 0.63, "DD-PBE0": 0.63, "HISS": 0.58, "HSE06, relaxed": 0.64}, "barrier's_range_across_methods": {"eV": 0.07, "percent_of_their_mean": 11}, "zero-point_change_eV": 0.02, "other_saddles_that_slow_it": [{"over_r²SCAN's_highest_eV": {"r²SCAN": -0.01, "HSE06": 0.01, "DD-PBE0": 0.01, "HISS": 0.08}, "imaginary_wavenumber_cm⁻¹": 48, "zero-point_change_eV": 0.0, "prefactor_THz": {"100 °C": 2.7, "250 °C": 2.8, "400 °C": 2.8}}], "rates": {"100 °C": {"prefactor_THz": 2.7, "log10_of_the_rate_per_second": {"r²SCAN": 3.4, "HSE06": 3.5, "DD-PBE0": 3.6, "HISS": 3.4, "HSE06, relaxed": 3.5}, "range_in_decades": 0.2, "H's_rate_over_D's": 1.1}, "250 °C": {"prefactor_THz": 3.1, "log10_of_the_rate_per_second": {"r²SCAN": 5.9, "HSE06": 6.0, "DD-PBE0": 6.1, "HISS": 6.0, "HSE06, relaxed": 6.0}, "range_in_decades": 0.1, "H's_rate_over_D's": 1.1}, "400 °C": {"prefactor_THz": 3.2, "log10_of_the_rate_per_second": {"r²SCAN": 7.3, "HSE06": 7.4, "DD-PBE0": 7.4, "HISS": 7.4, "HSE06, relaxed": 7.4}, "range_in_decades": 0.1, "H's_rate_over_D's": 1.1}}, "notes": ["Its rates, and H's over D's (in r²SCAN), count the other saddle given too, while the barrier and the prefactor beside them are those of r²SCAN's highest alone. A height over it is from single points at both saddles, as the search left them, with spin tested only at a narrow gap. Relaxed HSE06 takes HSE06's."]}, {"hop": "the proton moves to another O", "saddles_on_the_way": 2, "H_moves_Å": [2.18], "film's_change": {"furthest_move": "Zn by 0.98 Å", "move_over_0.5_Å": "1 Zn and 1 O", "bonds_broken": "1 In–O and 1 Zn–O", "bonds_made": "1 In–O and 1 Zn–O"}, "saddle": {"its_unstable_mode_moves_most": "H", "hydrogen": [{"nearest_O_Å": 1.214, "next_O_Å": 1.26, "between_those_O_Å": 2.4, "nearest_O's_metals": "Ga at 1.90 Å (5 O), Zn at 2.01 Å (4 O), Zn at 2.11 Å (4 O)", "Bader_charge_e": 0.62}], "atoms_within_3.5_Å_of_the_moving_H_xyz": "H 0.00 0.00 0.00; O 0.81 -0.67 0.61; O -0.40 0.56 -1.06; Ga 1.65 -0.46 -1.09; Zn -2.07 0.20 -1.95; Ga 0.41 1.88 -2.12; O 2.08 1.32 -1.53; Zn 1.45 -0.23 2.57; Zn 1.07 -2.63 0.96; O -0.43 -0.40 2.99; O 1.04 -1.76 -2.27; Ga -1.84 -1.30 2.26; O -2.76 0.27 1.78", "imaginary_wavenumber_cm⁻¹": 1155}, "end": {"hydrogen_is": "a hydroxyl", "hydrogen": [{"nearest_O_Å": 0.97, "next_O_Å": 1.97, "between_those_O_Å": 2.57, "nearest_O's_metals": "Ga at 1.93 Å (5 O), Zn at 2.00 Å (4 O), Zn at 2.18 Å (4 O)", "Bader_charge_e": 0.6}]}, "end_over_the_start_eV": {"r²SCAN": 0.1, "HSE06": -0.08, "DD-PBE0": -0.13, "HISS": -0.3, "HSE06, relaxed": -0.07}, "barrier_eV": {"r²SCAN": 0.67, "HSE06": 0.51, "DD-PBE0": 0.49, "HISS": 0.41, "HSE06, relaxed": 0.52}, "barrier's_range_across_methods": {"eV": 0.26, "percent_of_their_mean": 50}, "zero-point_change_eV": -0.05, "rates": {"100 °C": {"prefactor_THz": 46.0, "log10_of_the_rate_per_second": {"r²SCAN": 4.6, "HSE06": 6.8, "DD-PBE0": 7.1, "HISS": 8.1, "HSE06, relaxed": 6.7}, "range_in_decades": 3.5, "H's_rate_over_D's": 6.4}, "250 °C": {"prefactor_THz": 13.0, "log10_of_the_rate_per_second": {"r²SCAN": 6.7, "HSE06": 8.2, "DD-PBE0": 8.4, "HISS": 9.2, "HSE06, relaxed": 8.2}, "range_in_decades": 2.5, "H's_rate_over_D's": 3.4}, "400 °C": {"prefactor_THz": 7.2, "log10_of_the_rate_per_second": {"r²SCAN": 7.8, "HSE06": 9.0, "DD-PBE0": 9.2, "HISS": 9.8, "HSE06, relaxed": 9.0}, "range_in_decades": 1.9, "H's_rate_over_D's": 2.6}}}, {"hop": "the proton moves to another O", "saddles_on_the_way": 1, "H_moves_Å": [2.12], "film's_change": {"furthest_move": "Ga by 0.71 Å", "move_over_0.5_Å": "1 Ga", "bonds_broken": "1 Ga–O", "bonds_made": "1 Ga–O"}, "saddle": {"its_unstable_mode_moves_most": "H", "hydrogen": [{"nearest_O_Å": 1.151, "next_O_Å": 1.39, "between_those_O_Å": 2.52, "nearest_O's_metals": "Ga at 1.93 Å (4 O), Ga at 2.05 Å (4 O), Zn at 2.11 Å (4 O)", "Bader_charge_e": 0.62}], "atoms_within_3.5_Å_of_the_moving_H_xyz": "H 0.00 0.00 0.00; O -1.09 0.24 0.28; O 1.18 -0.62 -0.39; Zn 0.05 -1.71 -1.46; Ga -1.73 -1.49 1.19; Ga -2.17 0.88 -1.18; Zn -1.26 1.80 1.70; Ga 2.42 0.08 -1.55; O -1.32 -2.55 -0.32; O -0.15 -0.37 -2.88; O -0.30 -1.71 2.34; O -1.21 2.07 -2.22; O 0.12 1.50 2.91; O 2.01 1.86 -1.85", "imaginary_wavenumber_cm⁻¹": 682}, "end": {"hydrogen_is": "a hydroxyl", "hydrogen": [{"nearest_O_Å": 0.97, "next_O_Å": 2.81, "between_those_O_Å": 3.56, "nearest_O's_metals": "Ga at 1.89 Å (4 O), Zn at 2.06 Å (4 O)", "Bader_charge_e": 0.59}]}, "end_over_the_start_eV": {"r²SCAN": 0.14, "HSE06": 0.19, "DD-PBE0": 0.2, "HISS": 0.31, "HSE06, relaxed": 0.19}, "barrier_eV": {"r²SCAN": 0.94, "HSE06": 1.01, "DD-PBE0": 1.05, "HISS": 1.19, "HSE06, relaxed": 1.0}, "barrier's_range_across_methods": {"eV": 0.25, "percent_of_their_mean": 24}, "zero-point_change_eV": -0.15, "rates": {"100 °C": {"prefactor_THz": 1300.0, "log10_of_the_rate_per_second": {"r²SCAN": 2.4, "HSE06": 1.5, "DD-PBE0": 1.0, "HISS": -1.0, "HSE06, relaxed": 1.7}, "range_in_decades": 3.4, "H's_rate_over_D's": 3.8}, "250 °C": {"prefactor_THz": 370.0, "log10_of_the_rate_per_second": {"r²SCAN": 5.5, "HSE06": 4.9, "DD-PBE0": 4.5, "HISS": 3.1, "HSE06, relaxed": 5.0}, "range_in_decades": 2.4, "H's_rate_over_D's": 2.7}, "400 °C": {"prefactor_THz": 190.0, "log10_of_the_rate_per_second": {"r²SCAN": 7.2, "HSE06": 6.7, "DD-PBE0": 6.4, "HISS": 5.4, "HSE06, relaxed": 6.8}, "range_in_decades": 1.9, "H's_rate_over_D's": 2.2}}}]}, {"charge": "−1", "start": {"hydrogen_is": "H on metal", "hydrogen": [{"nearest_O_Å": 2.381, "its_metals": "Ga at 1.58 Å (4 O), Ga at 2.15 Å (4 O), In at 2.24 Å (5 O)", "Bader_charge_e": -0.48}]}, "search": "22 relaxations at neighbouring places, 12 NEBs and 18 saddles", "ionising": "It can give electrons to the conduction band, as it becomes a hydroxyl. In r²SCAN the lowest such way found has its top 1.48 eV over the start. That is only an upper bound, and has no rate, since the band lies well over its true edge at this k-point.", "hops": [{"hop": "H moves among the metals", "saddles_on_the_way": 1, "H_moves_Å": [1.69], "film's_change": {"furthest_move": "O by 0.95 Å", "move_over_0.5_Å": "3 O", "bonds_broken": "2 Zn–O", "bonds_made": "1 In–O"}, "saddle": {"its_unstable_mode_moves_most": "H", "hydrogen": [{"nearest_O_Å": 2.439, "its_metals": "Ga at 1.70 Å (4 O), Ga at 2.13 Å (4 O)", "Bader_charge_e": -0.49}], "atoms_within_3.5_Å_of_the_moving_H_xyz": "H 0.00 0.00 0.00; Ga 0.03 1.07 -1.32; Ga -0.16 -1.76 -1.20; O 1.98 0.98 -1.03; O -1.72 1.67 -0.57; In 1.81 1.53 1.01; O -0.26 -0.37 -2.55; O -0.88 -2.41 0.37; O -1.65 -0.08 1.99; O 1.63 -1.85 -1.09; Ga -0.96 -1.76 2.10; In -3.05 -0.03 0.45; Ga 3.02 -0.71 -0.67; Zn -1.38 2.90 0.98; O 1.18 1.01 3.02; O 3.18 -0.26 1.19; O 0.59 3.22 1.04", "imaginary_wavenumber_cm⁻¹": 216}, "end": {"hydrogen_is": "H on metal", "hydrogen": [{"nearest_O_Å": 2.423, "its_metals": "Ga at 1.74 Å (4 O), In at 1.96 Å (5 O)", "Bader_charge_e": -0.45}]}, "end_over_the_start_eV": {"r²SCAN": 0.27, "HSE06": 0.36, "DD-PBE0": 0.36, "HISS": 0.32, "HSE06, relaxed": 0.37}, "barrier_eV": {"r²SCAN": 0.49, "HSE06": 0.56, "DD-PBE0": 0.57, "HISS": 0.59, "HSE06, relaxed": 0.56}, "barrier's_range_across_methods": {"eV": 0.1, "percent_of_their_mean": 18}, "zero-point_change_eV": -0.03, "rates": {"100 °C": {"prefactor_THz": 7.1, "log10_of_the_rate_per_second": {"r²SCAN": 6.3, "HSE06": 5.3, "DD-PBE0": 5.2, "HISS": 4.9, "HSE06, relaxed": 5.3}, "range_in_decades": 1.4, "H's_rate_over_D's": 1.5}, "250 °C": {"prefactor_THz": 5.7, "log10_of_the_rate_per_second": {"r²SCAN": 8.1, "HSE06": 7.3, "DD-PBE0": 7.3, "HISS": 7.1, "HSE06, relaxed": 7.4}, "range_in_decades": 1.0, "H's_rate_over_D's": 1.3}, "400 °C": {"prefactor_THz": 5.1, "log10_of_the_rate_per_second": {"r²SCAN": 9.1, "HSE06": 8.5, "DD-PBE0": 8.5, "HISS": 8.3, "HSE06, relaxed": 8.5}, "range_in_decades": 0.8, "H's_rate_over_D's": 1.2}}}, {"hop": "H moves among the metals", "saddles_on_the_way": 1, "H_moves_Å": [1.93], "film's_change": {"furthest_move": "O by 1.29 Å", "move_over_0.5_Å": "5 O and 1 Zn", "bonds_broken": "2 In–O and 3 Zn–O", "bonds_made": "2 In–O"}, "saddle": {"its_unstable_mode_moves_most": "H", "hydrogen": [{"nearest_O_Å": 2.321, "its_metals": "In at 1.84 Å (4 O), Ga at 2.16 Å (4 O)", "Bader_charge_e": -0.45}], "atoms_within_3.5_Å_of_the_moving_H_xyz": "H 0.00 0.00 0.00; In -1.55 -0.84 0.52; Ga 1.44 0.59 -1.50; O 0.23 1.98 -1.19; Zn 0.18 2.46 0.81; O -0.50 -0.95 2.37; O -1.92 -1.21 -1.53; O 2.80 -0.05 -0.47; O 0.40 -2.81 0.34; O 1.11 -1.01 -2.46; Ga 1.23 -2.46 -1.25; O -1.98 2.28 0.53; Zn -1.72 2.44 -1.39; Ga 0.45 -2.46 2.18; Zn -0.77 -1.25 -3.07; Zn 0.18 0.42 3.42", "imaginary_wavenumber_cm⁻¹": 84}, "end": {"hydrogen_is": "H on metal", "hydrogen": [{"nearest_O_Å": 2.456, "its_metals": "Zn at 1.71 Å (3 O), In at 1.92 Å (5 O)", "Bader_charge_e": -0.44}]}, "end_over_the_start_eV": {"r²SCAN": 0.59, "HSE06": 0.52, "DD-PBE0": 0.5, "HISS": 0.4}, "barrier_eV": {"r²SCAN": 0.78, "HSE06": 0.72, "DD-PBE0": 0.7, "HISS": 0.66, "HSE06, relaxed": 0.71}, "barrier's_range_across_methods": {"eV": 0.11, "percent_of_their_mean": 16}, "zero-point_change_eV": -0.02, "rates": {"100 °C": {"prefactor_THz": 12.0, "log10_of_the_rate_per_second": {"r²SCAN": 2.6, "HSE06": 3.4, "DD-PBE0": 3.6, "HISS": 4.1, "HSE06, relaxed": 3.5}, "range_in_decades": 1.5, "H's_rate_over_D's": 1.6}, "250 °C": {"prefactor_THz": 9.7, "log10_of_the_rate_per_second": {"r²SCAN": 5.5, "HSE06": 6.1, "DD-PBE0": 6.2, "HISS": 6.6, "HSE06, relaxed": 6.2}, "range_in_decades": 1.1, "H's_rate_over_D's": 1.4}, "400 °C": {"prefactor_THz": 8.7, "log10_of_the_rate_per_second": {"r²SCAN": 7.1, "HSE06": 7.6, "DD-PBE0": 7.7, "HISS": 8.0, "HSE06, relaxed": 7.6}, "range_in_decades": 0.8, "H's_rate_over_D's": 1.2}}, "notes": ["At the end, relaxing in HSE06 led to another structure, with a move of 0.9 Å, so that has no value."]}]}], "note_on_the_runs": "A run of rough relaxations has up to four, with the time of all and the steps of the longest.", "run_times": ["rough r²SCAN relaxations of a search, in our DFT code, 10 runs (169 atoms): 156 to 603 s each on 8 vCPUs (AMD EPYC).", "rough r²SCAN bands, with their saddles and descents, in our DFT code, 40 runs (169 atoms): 233 to 2,176 s each on 8 vCPUs (AMD EPYC, Intel Xeon).", "r²SCAN saddle search and single point, in our DFT code, 6 runs (169 atoms): 247 to 333 s each on 8 vCPUs (AMD EPYC).", "single points in HSE06, DD-PBE0, HISS, with the search for lower states, in our DFT code, 10 runs (169 atoms): 37 to 50 s each on one H200.", "HSE06 saddle search and single point, in our DFT code, 5 runs (169 atoms): 29 to 77 s each on one H200.", "r²SCAN relaxation and single point, in our DFT code, 5 runs (169 atoms): 187 to 297 s each on 8 vCPUs (AMD EPYC, Intel Xeon).", "HSE06 relaxation and single point, in our DFT code, 5 runs (169 atoms): 22 to 43 s each on one H200.", "the whole cell's rough r²SCAN force constants, by finite differences, in our DFT code, 7 runs (169 atoms): 178 to 221 s each on one H200.", "the whole cell's rough r²SCAN force constants, by finite differences, in our DFT code (169 atoms): 218 s on one H100.", "single points in r²SCAN, HSE06, DD-PBE0, HISS, with the search for lower states, in our DFT code, 2 runs (169 atoms): 40 to 54 s each on one H100."]}